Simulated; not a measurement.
{"formula": "Sr2Cu(BO3)2", "space_group": "C2/m", "property": "phonon spectrum", "method": {"name": "harmonic phonons by finite displacements in r²SCAN", "program": "The DFT code for the forces and phonopy 4.13 for the interpolation, with our own scripts for the force constants and sums", "known_error": "In our tests of r²SCAN on magnetic insulators, mostly with a U, the highest optical frequency at Γ, without any longitudinal shift, was typically 1% from the measured one and at worst 35% (17 crystals), and the entropy, which lacks the spins' part, up to 22% too low (4)."}, "notes": ["The force constants are from frozen waves at 8 distinct wavevectors, on a superlattice that is at least 9 Å across.", "Its magnetic state has less symmetry than its space group, as has any distortion that comes with it, which can split modes, and where it makes two kinds of one named point, the softer is listed.", "The LO–TO splitting is from Born charges and ε∞ found by perturbation theory with PBEsol+U, on the crystal as relaxed in PBEsol+U, with a U of 7 eV on Cu, so the longitudinal modes and the highest frequency are less sure than the rest.", "The optical frequencies at Γ are without the shift of the longitudinal modes.", "The sums over the modes are given whether or not the crystal survives to each temperature, and leave out anharmonicity, thermal expansion and the spins' part.", "An instability between the calculated wavevectors could be missed, as could a weak one to a uniform strain.", "The Debye temperature is that of a Debye spectrum with the same mean frequency, and can lie far from the usual one, which rests on the sound waves.", "Wavevectors q are in the reciprocal axes of the conventional cell.", "The remaining notes are on the crystal's structure and ground state.", "r²SCAN can choose the wrong magnetic order, or give one to a crystal that really has none."], "caution": "Some of these results are doubtful; see the notes after them.", "values": {"has_imaginary_modes": false, "highest_frequency_cm-1": 1409, "optical_frequencies_at_gamma_cm-1": [103, 114, 129, 137, 157, 159, 168, 174, 176, 208, 219, 262, 275, 277, 316, 369, 375, 432, 573, 588, 597, 607, 722, 781, 933, 937, 1150, 1165, 1314, 1329], "highest_longitudinal_frequency_at_gamma_cm-1": 1409, "frequencies_at_zone_boundary_cm-1": {"q = (1, 0, 0)": [35, 89, 110, 110, 117, 130, 136, 144, 172, 176, 184, 202, 222, 244, 273, 283, 283, 313, 371, 376, 437, 569, 593, 613, 616, 723, 783, 928, 934, 1145, 1165, 1345, 1390], "q = (0, 0, 1/2)": [72, 76, 86, 93, 111, 118, 147, 152, 164, 170, 174, 177, 199, 221, 266, 276, 281, 324, 373, 401, 431, 580, 580, 601, 606, 766, 769, 934, 936, 1156, 1159, 1304, 1356], "q = (1, 0, 1/2)": [73, 75, 98, 102, 111, 132, 147, 150, 151, 189, 202, 209, 210, 245, 272, 273, 282, 328, 359, 400, 429, 576, 585, 614, 616, 756, 760, 930, 934, 1152, 1158, 1346, 1381], "q = (1/2, 1/2, 1/2)": [73, 90, 108, 110, 127, 151, 161, 171, 179, 181, 198, 214, 236, 259, 268, 274, 296, 319, 346, 436, 454, 572, 593, 596, 609, 754, 756, 910, 914, 1188, 1218, 1321, 1322], "q = (1/2, 1/2, 0)": [85, 88, 94, 122, 124, 139, 147, 166, 171, 186, 214, 216, 233, 240, 261, 285, 285, 335, 355, 437, 453, 578, 586, 600, 606, 715, 783, 904, 922, 1168, 1240, 1309, 1348]}, "dispersion_cm-1": {"(ζ, 0, 0)": {"ζ = 0": [0, 0, 0, 103, 114, 129, 137, 159, 166, 168, 175, 176, 219, 247, 262, 277, 316, 328, 369, 376, 432, 573, 588, 597, 610, 723, 781, 933, 937, 1150, 1165, 1329, 1400], "ζ = 1/2*": [30, 50, 83, 104, 129, 130, 142, 145, 157, 173, 184, 192, 216, 246, 262, 279, 312, 315, 369, 376, 435, 570, 591, 605, 614, 723, 782, 931, 936, 1148, 1165, 1337, 1395], "ζ = 1": [35, 89, 110, 110, 117, 130, 136, 144, 172, 176, 184, 202, 222, 244, 273, 283, 283, 313, 371, 376, 437, 569, 593, 613, 616, 723, 783, 928, 934, 1145, 1165, 1345, 1390]}, "(0, ζ, 0)": {"ζ = 0": [0, 0, 0, 103, 114, 136, 137, 157, 159, 168, 175, 191, 208, 219, 262, 275, 314, 316, 369, 375, 464, 573, 589, 597, 607, 722, 781, 933, 937, 1150, 1269, 1314, 1329], "ζ = 1/2*": [75, 93, 100, 108, 144, 148, 148, 164, 166, 178, 212, 219, 235, 241, 253, 280, 298, 331, 355, 437, 453, 577, 591, 597, 603, 715, 783, 903, 922, 1168, 1250, 1312, 1337], "ζ = 1": [35, 89, 110, 110, 117, 130, 136, 144, 172, 176, 184, 202, 222, 244, 273, 283, 283, 313, 371, 376, 437, 569, 593, 613, 616, 723, 783, 928, 934, 1145, 1165, 1345, 1390]}, "(0, 0, ζ)": {"ζ = 0": [0, 0, 0, 103, 114, 129, 137, 158, 159, 175, 176, 185, 214, 219, 262, 277, 315, 316, 369, 406, 432, 573, 588, 597, 607, 753, 781, 933, 937, 1150, 1165, 1315, 1329], "ζ = 1/4*": [40, 48, 91, 102, 106, 125, 137, 147, 163, 169, 175, 185, 204, 220, 268, 271, 301, 321, 372, 403, 432, 575, 585, 599, 607, 757, 777, 934, 936, 1152, 1163, 1307, 1345], "ζ = 1/2": [72, 76, 86, 93, 111, 118, 147, 152, 164, 170, 174, 177, 199, 221, 266, 276, 281, 324, 373, 401, 431, 580, 580, 601, 606, 766, 769, 934, 936, 1156, 1159, 1304, 1356]}}, "density_of_states": {"bin_width_cm-1": 100, "percent_of_modes": [8, 26, 17, 8, 5, 8, 4, 6, 0, 6, 0, 4, 2, 6, 0]}, "mean_frequency_cm-1": 463, "mean_frequency_by_element_cm-1": {"Sr": 137, "Cu": 218, "B": 892, "O": 470}, "debye_temperature_of_the_mean_frequency_K": 888, "widest_gap_cm-1": 208, "branch_groups": [{"branches": 18, "range_cm-1": [0, 335], "kinetic_energy_percent": {"O": 48, "Sr": 33, "Cu": 13}}, {"branches": 3, "range_cm-1": [345, 464], "kinetic_energy_percent": {"O": 74, "Cu": 18}}, {"branches": 4, "range_cm-1": [569, 617], "kinetic_energy_percent": {"O": 88, "B": 10}}, {"branches": 2, "range_cm-1": [715, 783], "kinetic_energy_percent": {"B": 74, "O": 26}}, {"branches": 2, "range_cm-1": [903, 937], "kinetic_energy_percent": {"O": 99}}, {"branches": 2, "range_cm-1": [1145, 1269], "kinetic_energy_percent": {"B": 73, "O": 27}}, {"branches": 2, "range_cm-1": [1304, 1409], "kinetic_energy_percent": {"B": 73, "O": 27}}], "zero_point_energy_meV_per_atom": 86.1, "vibrational_free_energy_meV_per_atom": {"50 K": 86, "100 K": 84, "200 K": 75, "298 K": 58, "600 K": -25, "1000 K": -187}, "vibrational_entropy_J_per_K_mol_atoms": {"50 K": 1.4, "100 K": 5.3, "200 K": 13.0, "298 K": 19.2, "600 K": 32.9, "1000 K": 44.5}, "isochoric_heat_capacity_J_per_K_mol_atoms": {"50 K": 3.2, "100 K": 8.3, "200 K": 13.9, "298 K": 17.1, "600 K": 21.7, "1000 K": 23.6}, "isochoric_specific_heat_at_298_K_J_per_g_K": 0.527, "mean_on_site_force_constant_N_per_m": {"Sr": 114, "Cu": 238, "B": 610, "O": 302}, "rms_displacement_along_one_axis_at_298_K_Å": null, "rms_displacement_along_one_axis_at_0_K_Å": null, "rms_displacement_by_axis_at_298_K_Å": null}, "structure": {"cell": {"a": 9.948, "b": 4.978, "c": 5.874, "beta": 115.84}, "sites": [["Sr", "4i", 0.1987, 0, 0.6962], ["Cu", "2a", 0, 0, 0], ["B", "4i", 0.4762, 0, 0.235], ["O", "4i", 0.3283, 0, 0.1711], ["O", "8j", 0.0575, 0.2627, 0.2713]], "relaxed_in": "r²SCAN", "starting_structure": "a calculated one from the Alexandria database"}, "ground_state": {"method": "r²SCAN", "program": "dft", "energy_above_hull_meV_per_atom": 7, "magnetic_order": "antiferromagnetic"}, "notes_on_the_results": {"notes": ["No mode is imaginary at the wavevectors that were calculated. Between them the interpolation dips to 9i cm⁻¹ in a few modes, which is probably its own error.", "The zone's boundary is listed only where a wave doubles the cell. The softest mode there has 55% of its kinetic energy on Sr and 45% on O. O moves furthest.", "The displacements are unsettled and may be far off, and the sums at 50 to 200 K are less sure than the rest, since they rest on the longest waves, which the interpolation makes too soft.", "The forces are those of its calculated antiferromagnetic order at 0 K.", "The dispersion's lines are in the reciprocal axes of the conventional cell, and run from Γ up to the wave that doubles the primitive cell. A point with * is interpolated, which is least sure for the lowest branches, and can make a real mode imaginary. At ζ = 0 the longitudinal modes have their shift for that direction. On a superlattice under 10 Å across, a low mode with * can be off by half or more, as one was in our test of HfVGe. The moments make some equivalent directions unlike. Each line is only one of those, and its indices don't say which. Here the interpolation may well make the lowest modes too soft.", "The remaining notes are on the crystal's structure and ground state.", "The crystal lies 7 meV per atom above another structure of this formula, a measured one (COD 1510650) in space group P2_1/c.", "Without a U, the gap in r²SCAN of a compound with moments on an open d shell can be several times too narrow."]}, "run_times": {"this_property": ["r²SCAN single point, 163 runs (spin-polarised): from 9 s (22 atoms, 96 k-points) to 1.7 min (44 atoms, 48 k-points) on 16 vCPUs, summing to 90 min.", "PBEsol+U single point, 4 runs (22 atoms, spin-polarised): from 9 s (24 k-points, light settings) to 17 s (36 k-points) on 4 vCPUs (Intel Xeon), summing to 50 s.", "PBEsol+U single point (22 atoms, 160 k-points, spin-polarised): 16 s on 16 vCPUs (AMD EPYC).", "PBEsol+U search for the lowest filling of the orbitals, 2 runs (22 atoms, 12 k-points, spin-polarised, light settings): 11 to 25 s each on 4 vCPUs (Intel Xeon).", "PBEsol+U relaxation (22 atoms, 36 k-points, spin-polarised, 9 steps): 22 s on 16 vCPUs (Intel Xeon).", "PBEsol+U single point with band energies, 2 runs (22 atoms, 160 k-points, spin-polarised): 46 s (bands at 51 k-points) and 66 s (bands at 143 k-points) on 16 vCPUs (Intel Xeon).", "PBEsol+U DFPT permittivity and Born charges with their ground state (22 atoms, 64 k-points, further k-points of its own for the field's response, spin-polarised): 2.0 min on 16 vCPUs (AMD EPYC).", "phonopy, phonon spectrum and thermal properties from given force constants (11 atoms): 6 s on 4 vCPUs (AMD EPYC).", "phonopy, phonon density of states from given force constants (11 atoms): 3 s on 4 vCPUs (AMD EPYC).", "phonopy, phonon dispersion from given force constants (11 atoms): 1 s on 4 vCPUs (AMD EPYC).", "Together these used 25 vCPU-hours."]}}